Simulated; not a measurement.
{"formula": "Ba3Pd2Ga3", "space_group": "Cmcm", "property": "relaxed structure and formation energy", "method": {"name": "r²SCAN", "program": "dft", "known_error": "On alloys and other crystals with few anions or none in our tests, it missed measured formation enthalpies by 0.05 eV per atom and volumes by 1.5% on average. Its competing phases and elements may have used any of our builds. Put on one zero, their energies agreed within 0.13 meV per atom in nine of ten, but about one magnetic run in fifty ended in another state."}, "notes": ["A learned potential took the relaxation's first steps, and DFT finished it. No distortion of lower symmetry was looked for, except any that an order of spins or orbitals brings, so the crystal may be unstable against one.", "The hull is built from a list of measured and predicted phases of these elements, in the same method. Most of those were relaxed by a learned potential and then loosely by DFT, which in a few left the potential's cell as it was.", "In our tests the cohesive energies of 22 transition metals missed by 0.4 eV per atom on average, and a compound carries its elements' errors in proportion.", "The states at the Fermi level are averaged over about 0.1 eV.", "A label such as Ba1 counts that element's sites, in the structure's order.", "The formation energy is relative to bcc Ba, fcc Pd (ferromagnetic in r²SCAN, unlike the real metal; the moments lower that metal by about 10 meV per Pd atom) and α-Ga.", "Our list of phases has no other structure of this formula, so none was compared."], "structure": {"cell": {"a": 4.341, "b": 12.228, "c": 16.73}, "sites": [["Ba", "4c", 0, 0.1539, 0.25], ["Ba", "8f", 0, 0.4492, 0.1031], ["Pd", "8f", 0, 0.261, 0.61], ["Ga", "4c", 0, 0.8529, 0.25], ["Ga", "8f", 0, 0.1819, 0.0351]], "relaxed_in": "r²SCAN", "before_relaxation": {"source": "a calculated one from the Alexandria database", "space_group": "Cmcm", "cell": {"a": 4.431, "b": 12.279, "c": 16.75}, "sites": [["Ba", "4c", 0, 0.1502, 0.25], ["Ba", "8f", 0, 0.4455, 0.1039], ["Pd", "8f", 0, 0.2645, 0.6094], ["Ga", "4c", 0, 0.8486, 0.25], ["Ga", "8f", 0, 0.1785, 0.0355]]}}, "values": {"formation_energy_eV_per_atom": -0.583, "energy_above_hull_meV_per_atom": 67, "cohesive_energy_eV_per_atom": 3.44, "band_gap_eV": 0.0, "states_at_fermi_level_per_eV_per_atom": 0.68, "unenhanced_sommerfeld_coefficient_mJ_per_K2_per_mol_of_atoms": 1.61, "density_g_per_cm3": 6.24, "volume_Å3_per_atom": 27.75, "magnetic_order": "none", "dimensions_of_bonding": 3, "is_polar": false, "nearest_neighbours_Å": {"Pd–Ga": 2.6, "Ba–Ga": 3.26, "Ba–Pd": 3.36}, "neighbours": {"Ba1": "5 Ga (2 at 3.26, 2 at 3.61 and 1 at 3.68 Å), 4 Pd at 3.36 Å and 4 Ba at 4.12 Å", "Ba2": "3 Pd (2 at 3.37 and 1 at 3.55 Å), 7 Ga at 3.46 to 3.76 Å and 3 Ba (1 at 3.67 and 2 at 4.12 Å)", "Pd": "4 Ga (2 at 2.60, 1 at 2.61 and 1 at 2.72 Å) and 5 Ba (2 at 3.36, 2 at 3.37 and 1 at 3.55 Å)", "Ga1": "2 Pd at 2.72 Å (119° apart) and 7 Ba (2 at 3.26, 4 at 3.48 and 1 at 3.68 Å)", "Ga2": "3 Pd (2 at 2.60 and 1 at 2.61 Å), 2 Ga at 2.98 Å and 6 Ba at 3.46 to 3.76 Å"}, "lowest_mixture_of_other_formulas": [{"formula": "BaPdGa", "space_group": "P2_13", "share_of_atoms": 0.75, "formation_energy_eV_per_atom": -0.705, "structure_is_from": "Alexandria"}, {"formula": "Ba8Ga7", "space_group": "P2_13", "share_of_atoms": 0.144, "formation_energy_eV_per_atom": -0.468, "structure_is_from": "the Materials Project"}, {"formula": "Ba5Ga6", "space_group": "P6_3/mcm", "share_of_atoms": 0.106, "formation_energy_eV_per_atom": -0.515, "structure_is_from": "the Materials Project"}], "energy_above_that_mixture_meV_per_atom": 67}, "notes_on_the_results": {"notes": ["No moments survive from a start with parallel spins."]}, "run_times": {"relaxation_and_ground_state": ["The learned potential PET-MAD, first guess at the structure, which DFT may not use (16 atoms): 8 s on 4 vCPUs (Intel Xeon).", "r²SCAN single point, 2 runs (16 atoms): 27 s (96 k-points, light settings) and 38 s (24 k-points, spin-polarised) on 4 vCPUs (Intel Xeon).", "r²SCAN single point, 2 runs (16 atoms): 10 s (192 k-points) and 31 s (96 k-points, spin-polarised, light settings) on 16 vCPUs.", "r²SCAN relaxation (16 atoms, 96 k-points, 6 steps): 20 s on 16 vCPUs (AMD EPYC).", "r²SCAN single point with band energies (16 atoms, 120 k-points, bands at 112 k-points): 19 s on 16 vCPUs (AMD EPYC).", "Together these used 26 vCPU-minutes."]}}